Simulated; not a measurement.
{"formula": "LiTlO2", "space_group": "I4_1/amd", "property": "infrared spectrum", "method": {"name": "r²SCAN, from the harmonic vibrations at Γ and the Born charges", "program": "dft", "known_error": "In our tests of r²SCAN on 200 measured infrared and Raman lines of 41 crystals, half of the frequencies were within 1.6% and nine in ten within 7%, soft ones worst, but no intensity was compared with a measurement."}, "notes": ["Only a few kinds of bond are examined in naming a mode's motion, so it may also stretch others.", "The lines are at their harmonic, transverse frequencies. Stability away from Γ wasn't calculated. Intensities are areas, averaged over directions and for a mole of the formula as it's written. A relative one has the largest as 100, and is null where symmetry forbids the line. Brackets give the direction of the field that is absorbed. Only the main shares of the kinetic energy are given.", "The values leave out spin–orbit coupling.", "The remaining notes are on the crystal's structure and ground state.", "A real form can lie above another if it is made at high pressure or temperature. DFT can also misrank two forms, as r²SCAN puts rutile above anatase, and hcp Co above bcc."], "caution": "Some of these results are doubtful; see the notes after them.", "values": {"infrared_active_lines": 5, "strongest_line_cm-1": 420, "its_intensity_km_per_mol": 1072, "total_intensity_km_per_mol": 3009, "highest_polar_longitudinal_frequency_cm-1": 552, "lines": [{"frequency_cm-1": 45, "symmetry": "Eu (⊥ c)", "relative_intensity": 91, "raman_active": false, "kinetic_energy": "O 71%, Li 26%", "motion": "stretches Li–O"}, {"frequency_cm-1": 63, "symmetry": "Eg", "relative_intensity": null, "raman_active": true, "kinetic_energy": "O 55%, Li 32%", "motion": "stretches Li–O"}, {"frequency_cm-1": 100, "symmetry": "Eg", "relative_intensity": null, "raman_active": true, "kinetic_energy": "Tl 83%"}, {"frequency_cm-1": 104, "symmetry": "B1g", "relative_intensity": null, "raman_active": true, "kinetic_energy": "Tl 66%, Li 25%"}, {"frequency_cm-1": 147, "symmetry": "A2u (∥ c)", "relative_intensity": 48, "raman_active": false, "kinetic_energy": "Li 90%", "motion": "stretches Li–O"}, {"frequency_cm-1": 221, "symmetry": "B1g", "relative_intensity": null, "raman_active": true, "kinetic_energy": "Li 63%, Tl 32%", "motion": "stretches Li–O"}, {"frequency_cm-1": 257, "symmetry": "Eu (⊥ c)", "relative_intensity": 2, "raman_active": false, "kinetic_energy": "Li 68%, O 21%"}, {"frequency_cm-1": 303, "symmetry": "A2u (∥ c)", "relative_intensity": 40, "raman_active": false, "kinetic_energy": "O 77%, Tl 16%", "motion": "stretches Tl–O"}, {"frequency_cm-1": 306, "symmetry": "Eg", "relative_intensity": null, "raman_active": true, "kinetic_energy": "Li 65%, O 34%"}, {"frequency_cm-1": 330, "symmetry": "A1g", "relative_intensity": null, "raman_active": true, "kinetic_energy": "O 100%", "motion": "stretches Tl–O"}, {"frequency_cm-1": 370, "symmetry": "B2u", "relative_intensity": null, "raman_active": false, "kinetic_energy": "O 100%", "motion": "stretches Tl–O"}, {"frequency_cm-1": 420, "symmetry": "Eu (⊥ c)", "relative_intensity": 100, "raman_active": false, "kinetic_energy": "O 94%", "motion": "stretches Tl–O"}, {"frequency_cm-1": 453, "symmetry": "Eg", "relative_intensity": null, "raman_active": true, "kinetic_energy": "O 97%", "motion": "stretches Tl–O"}, {"frequency_cm-1": 455, "symmetry": "B1g", "relative_intensity": null, "raman_active": true, "kinetic_energy": "O 86%", "motion": "stretches Tl–O"}]}, "structure": {"origin_choice": 2, "cell": {"a": 4.566, "c": 9.166}, "sites": [["Li", "4a", 0, 0.75, 0.125], ["Tl", "4b", 0, 0.25, 0.375], ["O", "8e", 0, 0.25, 0.1301]], "relaxed_in": "r²SCAN", "starting_structure": "a calculated one from the Materials Project"}, "ground_state": {"method": "r²SCAN", "program": "dft", "energy_above_hull_meV_per_atom": 41, "magnetic_order": "none"}, "notes_on_the_results": {"notes": ["By symmetry, the optical modes are A1g + 3B1g + 4Eg, seen in Raman spectra alone; 2A2u + 3Eu, seen in infrared spectra alone; and B2u, seen in neither.", "The second strongest line, at 45 cm⁻¹, is 91% as strong as the strongest, so a small error could make them change places.", "The Born charges, as means over directions and each element's atoms, are 1.17 for Li, 3.61 for Tl and −2.39 for O. A line's dipole needn't follow from the mean Born charges, since their principal values run from −3.22 to −1.67 for O.", "The polar mode at 45 cm⁻¹ is so soft that a small error in the forces would move it far.", "The remaining notes are on the crystal's structure and ground state.", "The crystal lies 41 meV per atom above another structure of this formula, one from our own calculations in space group P4/nmm.", "At its size, the gap in r²SCAN is typically 20 to 40% too narrow, by our tests, and can be under half the real one."]}, "run_times": {"this_property": ["r²SCAN DFPT Γ-point phonons, permittivity and Born charges with their ground state (8 atoms, 147 k-points, further k-points of its own for the field's response): 28 s on 16 vCPUs (Intel Xeon).", "r²SCAN DFPT Γ-point phonons with their ground state (8 atoms, 600 k-points): 26 s on 16 vCPUs (Intel Xeon).", "Together these used 14 vCPU-minutes."]}}